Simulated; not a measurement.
{"material": "amorphous Zn₆₉Hf₂₆Si₅ oxide", "nominal_atomic_percent": {"Hf": 11.26, "O": 56.71, "Si": 2.16, "Zn": 29.87}, "how_its_cells_were_made": "The learned potential PET-MAD-S 1.6 cooled 6 melts of about 100 atoms (starting temperature 3700 to 4400 K) at 82 to 97 K/ps, with its pressure corrected to DFT's, to 45% of their starting temperature, and then to 300 K in a few ps. VASP, in r²SCAN+rVV10 without spin, then relaxed each glass's atoms and volume at 0 K. Springs kept the hot anions from pairing. So fast a quench leaves more disorder than a real glass has, and the composition may really crystallise or unmix.", "cell": "Number 1 of 6. One cell's values scatter about the glass's.", "atoms_in_the_cell": {"Hf": 11, "O": 56, "Si": 2, "Zn": 30}, "structure": {"method": "A learned potential's quench, last relaxed in r²SCAN+rVV10 by our DFT code.", "cubic_cell_side_angstrom": 10.746, "positions_angstrom": {"Hf": [[5.25, 1.67, 9.98], [3.34, 3.77, 8.31], [6.71, 5.17, 3.82], [6.69, 5.52, 7.14], [5.07, 2.34, 3.21], [2.95, 0.16, 7.98], [8.19, 10.59, 2.79], [2.27, 0.8, 4.38], [0.49, 4.17, 10.22], [8.1, 3.0, 1.74], [7.89, 9.74, 10.3]], "O": [[6.15, 6.95, 2.9], [8.61, 9.94, 7.72], [3.63, 0.18, 10.08], [10.15, 4.5, 6.05], [1.68, 9.43, 4.39], [6.94, 1.52, 2.72], [6.74, 2.52, 7.73], [9.81, 8.78, 9.92], [6.92, 9.99, 4.44], [6.99, 2.61, 10.74], [9.41, 2.31, 8.54], [1.64, 3.18, 1.0], [3.85, 9.11, 8.14], [0.8, 0.79, 10.74], [4.03, 1.84, 8.24], [5.67, 1.95, 5.24], [7.01, 5.12, 9.33], [6.68, 6.48, 5.36], [8.31, 6.63, 7.5], [7.35, 7.73, 10.43], [6.7, 9.75, 1.32], [1.33, 2.94, 8.7], [7.2, 4.07, 5.64], [3.82, 8.86, 1.57], [3.03, 2.65, 3.65], [10.24, 5.65, 9.22], [0.49, 7.62, 7.18], [8.97, 0.05, 0.84], [4.76, 6.28, 0.31], [9.56, 3.48, 0.4], [9.58, 10.34, 4.36], [4.45, 3.54, 10.04], [8.66, 8.56, 2.69], [4.94, 8.79, 5.71], [2.37, 4.11, 6.53], [4.3, 0.39, 3.55], [8.21, 1.55, 5.81], [5.53, 7.2, 7.78], [2.28, 5.22, 9.31], [3.1, 7.11, 6.58], [4.93, 4.32, 4.04], [8.56, 4.62, 3.12], [4.59, 1.61, 1.23], [0.64, 8.48, 1.75], [4.84, 4.65, 7.26], [6.29, 4.0, 2.07], [0.82, 1.77, 5.36], [1.02, 10.6, 8.03], [0.68, 5.75, 0.8], [2.08, 7.75, 9.99], [9.47, 1.8, 2.78], [0.26, 6.85, 4.2], [6.64, 0.22, 9.41], [3.33, 0.36, 6.07], [1.7, 0.55, 2.42], [2.88, 5.9, 2.34]], "Si": [[6.93, 2.51, 6.11], [4.36, 8.05, 7.0]], "Zn": [[7.32, 7.78, 1.65], [3.26, 9.1, 10.42], [8.52, 6.52, 9.42], [10.11, 6.01, 7.18], [1.98, 6.85, 8.22], [6.42, 8.17, 4.57], [5.72, 6.98, 9.64], [0.03, 9.91, 0.58], [5.16, 10.71, 5.27], [0.21, 7.35, 10.55], [0.68, 3.22, 6.67], [2.55, 4.04, 2.47], [9.91, 5.23, 4.36], [1.03, 6.59, 2.47], [2.79, 6.09, 0.22], [4.99, 10.41, 1.88], [1.55, 7.87, 5.53], [3.83, 4.42, 5.51], [0.22, 1.79, 1.59], [5.79, 4.54, 0.2], [8.3, 10.15, 5.86], [10.39, 9.17, 8.0], [8.12, 3.44, 9.35], [4.41, 7.06, 2.11], [8.07, 1.03, 8.09], [2.62, 1.33, 0.76], [2.22, 9.35, 2.51], [10.4, 8.7, 3.6], [0.19, 1.32, 9.0], [9.82, 1.57, 4.72]]}}, "density": {"method": "The volume that VASP's r²SCAN+rVV10 gave after the learned potential's quench.", "known_error": "It was 4% from the measured density (root mean square) in 45 oxide glasses and dense films.", "g_per_cm3": 6.53}, "thermal_conductivity": {"method": "Calculated by the harmonic theory of Allen and Feldman, in r²SCAN+rVV10 without spin, by our plane-wave PAW DFT code. That relaxed the cell's atoms again at its volume, to 0.003 eV/Å, and found its force constants by perturbation theory, at 500 eV and Γ. They were interpolated to 4×4×4 wavevectors, with the long-ranged forces of the Born charges. A mode's diffusivity sums its couplings to the others by the heat flux, and we gave that sum's delta function a Gaussian's standard deviation of 0.99 meV, which is four spacings of the lower half of the modes. The modes have Bose–Einstein statistics, and the structure is frozen at every temperature. Anharmonicity, the long free paths of sound waves, any electrons' heat and a film's interfaces are left out.", "known_error": "It usually reads low, and it failed its check on films. For about 55 bulk oxide glasses at room temperature, it gave a median 0.8 of the measured value, and 0.65 to 1.1 for eight in ten. About a quarter of those were measured as diffusivities, which we multiplied by our own heat capacities. For 19 oxide and nitride films the median was 0.8 too, but that range was 0.5 to 1.6, and it predicted the changes between one laboratory's films no better than assuming none. In–Zn and In–Ga–Zn oxides read 0.45 to 0.75, and no oxide of Hf or Zr could be checked. Other temperatures are nearly unchecked, and the cold values can be much lower still, as Si₃N₄'s was at 100 K.", "at_300_k_w_per_m_k": 0.728, "along_x_y_and_z_at_300_k_w_per_m_k": [0.732, 0.701, 0.751], "by_temperature_w_per_m_k": {"100 K": 0.423, "150 K": 0.545, "200 K": 0.629, "250 K": 0.687, "300 K": 0.728, "400 K": 0.778, "500 K": 0.805, "600 K": 0.821}}, "dielectric_response": {"method": "Perturbation theory in r²SCAN+rVV10 by our DFT code, on a shifted 2×2×2 mesh, with the ions' part from the harmonic modes at Γ. One soft mode can dominate that part in a cell.", "known_error": "These weren't themselves checked against measurements. In 356 oxide cells both constants were a median 2% above those of a method in VASP, whose static constant erred by about 25% against measured oxides. That one was 1.6 to 1.8 times too high for five of nine films with much La or Zr, and only 0.4 to 0.6 of the four highest measured constants, those of Nb₂O₅, SrTa₂O₆, LaLuO₃ and a bismuth borate.", "electronic_dielectric_constant": 3.96, "static_dielectric_constant": 16.0, "mean_born_charges_e": {"Hf": 4.83, "O": -2.17, "Si": 3.37, "Zn": 2.06}}, "run_times": ["r²SCAN+rVV10 relaxation, perturbation theory with a field and Allen–Feldman sums in our DFT code (99 atoms): 630 s on 16 vCPUs (AMD EPYC)."]}